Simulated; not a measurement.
{"series": "Exchange of hydroxide, oxide or water for C₃H₄O₄, to give M(VI) with 1 × malonate, at a net charge of −1", "what_changes": "the element M", "about": "These values are gathered from the members' own records, and the series may have further members that aren't given here. A pair of members is compared in the methods that have both. The methods disagree on it if two put it in opposite orders, each by more than any stated margin, and it's otherwise too close to tell if one is within that margin. Signs are counted likewise. A percentage is null where the mean size is within the margin. Agreement between methods doesn't show that they're right.", "quantities": [{"quantity": "log₁₀ K of exchange, with 12 outer waters", "methods_and_checks": ["Single points in def2-TZVPD and SMD water, with any CCSD(T) in a local approximation (DLPNO) and near its basis limit, on B3LYP-D4's structures and vibrations of the lowest forms that a learned potential proposed, at 25 °C. Any CCSD(T) has ωB97M-V's outer waters. All methods share their arrangements, which scatter by about 6 kJ/mol a solute, so small differences between members may be chance. We found too few measured constants of this sort to check it. As a rough guide, this is the check of our binding constants. Against 553 binding constants that were measured, or follow from measured constants, ωB97M-V's values with 12 outer waters were 2.5 powers of ten off on average (50% of their mean size), with a mean error of +1.8.", {"for": ["Mo", "W"], "about": "The local approximation can err more for a metal's oxo ions than for other species. On seven such reactions it was within 0.04 eV of canonical CCSD(T) for four, and off by 1.0, 2.2 and 2.3 powers of ten for the rest, the last being for HMnO₄'s pKa with no outer waters, which it puts at −2.0 against the canonical −4.3 (about 50% off)."}], "members": [{"member": "Mo", "note": "[MoO₃(OH)]⁻ + C₃H₄O₄ ⇌ [MoO₂(C₃H₂O₄)(OH)(H₂O)]⁻.", "ωB97M-V": 2.7, "PBE0-D3(BJ)": -2.4, "r²SCAN-D4": -0.2, "CCSD(T)": 2.6}, {"member": "Te", "note": "[TeO(OH)₅]⁻ + C₃H₄O₄ ⇌ [Te(C₃H₂O₄)(OH)₅]⁻ + H₂O.", "ωB97M-V": -0.7, "PBE0-D3(BJ)": 0.1, "r²SCAN-D4": -1.3, "CCSD(T)": -1.2}, {"member": "W", "note": "[WO₃(OH)]⁻ + C₃H₄O₄ ⇌ [WO₂(C₃H₂O₄)(OH)(H₂O)]⁻.", "ωB97M-V": 7.1, "PBE0-D3(BJ)": 3.3, "r²SCAN-D4": 5.9, "CCSD(T)": 5.8}], "agreement": {"margin": 0.5, "all methods": {"on_each_member's_sign": {"agree": 1, "disagree": 1, "too_close_to_tell": 1}, "on_each_pair's_order": {"agree": 2, "disagree": 1}}, "PBE0-D3(BJ) against ωB97M-V": {"on_each_member's_sign": {"agree": 1, "disagree": 1, "too_close_to_tell": 1}, "on_each_pair's_order": {"agree": 2, "disagree": 1}, "mean_difference": -2.7, "mean_absolute_difference_as_percent_of_the_mean_size": 92.4, "mean_absolute_difference_in_changes_between_members_as_percent_of_their_mean_size": 75.6}, "r²SCAN-D4 against ωB97M-V": {"on_each_member's_sign": {"agree": 2, "disagree": 0, "too_close_to_tell": 1}, "on_each_pair's_order": {"agree": 3, "disagree": 0}, "mean_difference": -1.57, "mean_absolute_difference_as_percent_of_the_mean_size": 44.8, "mean_absolute_difference_in_changes_between_members_as_percent_of_their_mean_size": 29.5}, "CCSD(T) against ωB97M-V": {"on_each_member's_sign": {"agree": 3, "disagree": 0}, "on_each_pair's_order": {"agree": 3, "disagree": 0}, "mean_difference": -0.633, "mean_absolute_difference_as_percent_of_the_mean_size": 18.1, "mean_absolute_difference_in_changes_between_members_as_percent_of_their_mean_size": 15.4}}}, {"quantity": "log₁₀ K of exchange, with no outer waters", "methods_and_checks": ["Single points in def2-TZVPD and SMD water, with any CCSD(T) in a local approximation (DLPNO) and near its basis limit, on B3LYP-D4's structures and vibrations of the lowest forms that a learned potential proposed, at 25 °C. Each species' form was chosen by ωB97M-V, allowing for outer waters, and so needn't be its lowest without them, or in another method. We found too few measured constants of this sort to check it. As a rough guide, this is the check of our binding constants. Against 553 binding constants that were measured, or follow from measured constants, ωB97M-V's values with no outer waters were 9.3 powers of ten off on average (185% of their mean size), with a mean error of +9.3.", {"for": ["Mo", "W"], "about": "The local approximation can err more for a metal's oxo ions than for other species. On seven such reactions it was within 0.04 eV of canonical CCSD(T) for four, and off by 1.0, 2.2 and 2.3 powers of ten for the rest, the last being for HMnO₄'s pKa with no outer waters, which it puts at −2.0 against the canonical −4.3 (about 50% off)."}], "members": [{"member": "Mo", "note": "[MoO₃(OH)]⁻ + C₃H₄O₄ ⇌ [MoO₂(C₃H₂O₄)(OH)(H₂O)]⁻.", "ωB97M-V": 1.0, "PBE0-D3(BJ)": -0.2, "r²SCAN-D4": 1.8, "LC-ωPBE-D3(BJ)": 1.1, "CCSD(T)": 0.9}, {"member": "Te", "note": "[TeO(OH)₅]⁻ + C₃H₄O₄ ⇌ [Te(C₃H₂O₄)(OH)₅]⁻ + H₂O.", "ωB97M-V": 2.0, "PBE0-D3(BJ)": 3.0, "r²SCAN-D4": 3.4, "LC-ωPBE-D3(BJ)": 2.2, "CCSD(T)": 1.5}, {"member": "W", "note": "[WO₃(OH)]⁻ + C₃H₄O₄ ⇌ [WO₂(C₃H₂O₄)(OH)(H₂O)]⁻.", "ωB97M-V": 4.5, "PBE0-D3(BJ)": 3.3, "r²SCAN-D4": 5.1, "LC-ωPBE-D3(BJ)": 4.8, "CCSD(T)": 3.2}], "agreement": {"margin": 0.5, "all methods": {"on_each_member's_sign": {"agree": 2, "disagree": 0, "too_close_to_tell": 1}, "on_each_pair's_order": {"agree": 2, "disagree": 0, "too_close_to_tell": 1}}, "PBE0-D3(BJ) against ωB97M-V": {"on_each_member's_sign": {"agree": 2, "disagree": 0, "too_close_to_tell": 1}, "on_each_pair's_order": {"agree": 2, "disagree": 0, "too_close_to_tell": 1}, "mean_difference": -0.467, "mean_absolute_difference_as_percent_of_the_mean_size": 45.3, "mean_absolute_difference_in_changes_between_members_as_percent_of_their_mean_size": 62.9}, "r²SCAN-D4 against ωB97M-V": {"on_each_member's_sign": {"agree": 3, "disagree": 0}, "on_each_pair's_order": {"agree": 3, "disagree": 0}, "mean_difference": 0.933, "mean_absolute_difference_as_percent_of_the_mean_size": 37.3, "mean_absolute_difference_in_changes_between_members_as_percent_of_their_mean_size": 22.9}, "LC-ωPBE-D3(BJ) against ωB97M-V": {"on_each_member's_sign": {"agree": 3, "disagree": 0}, "on_each_pair's_order": {"agree": 3, "disagree": 0}, "mean_difference": 0.2, "mean_absolute_difference_as_percent_of_the_mean_size": 8.0, "mean_absolute_difference_in_changes_between_members_as_percent_of_their_mean_size": 5.7}, "CCSD(T) against ωB97M-V": {"on_each_member's_sign": {"agree": 3, "disagree": 0}, "on_each_pair's_order": {"agree": 3, "disagree": 0}, "mean_difference": -0.633, "mean_absolute_difference_as_percent_of_the_mean_size": 25.3, "mean_absolute_difference_in_changes_between_members_as_percent_of_their_mean_size": 34.3}}}, {"quantity": "the product's shortest bond from the centre to that ligand, in Å", "methods_and_checks": ["B3LYP-D4 in C-PCM water, with no outer waters. Each species' form was chosen by ωB97M-V, allowing for outer waters, and so needn't be its lowest without them, or in another method."], "members": [{"member": "Mo", "note": "In [MoO₂(C₃H₂O₄)(OH)(H₂O)]⁻.", "B3LYP-D4": 2.035}, {"member": "Te", "note": "In [Te(C₃H₂O₄)(OH)₅]⁻.", "B3LYP-D4": 2.078}, {"member": "W", "note": "In [WO₂(C₃H₂O₄)(OH)(H₂O)]⁻.", "B3LYP-D4": 2.035}]}]}